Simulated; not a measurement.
{"formula": "Ba4La2Cu6O13", "space_group": "Fmmm", "property": "Bader charges", "method": {"name": "r²SCAN+U (U = 3 eV on Cu), with Bader's analysis of the density", "program": "our DFT code", "known_error": "In our tests on over 100 crystals, our DFT code's and VASP's mean charges of an element differed by 0.01 e in the median, and by about 0.3 e at most, in perchlorates, where our DFT code's match a calculation with all the electrons."}, "notes": ["Sites are numbered by element in the order of the structure's list, and are given only where an element's atoms differ by 0.05 e or more.", "A Bader charge is not an oxidation state: in a salt it's usually smaller, and in an alloy it also counts how the atoms share the space.", "Our own script averages the atoms' charges, and gives any maximum of the density on a bond between two like atoms of a non-metal or metalloid to those atoms.", "The remaining notes are on the crystal's structure and ground state.", "In our tests on ten oxides and oxychlorides of divalent Cu, the gap in r²SCAN with a U missed measured ones by 0.4 eV on average, and was from 1.0 too narrow to 0.4 too wide.", "r²SCAN+U can choose the wrong magnetic order, or give one to a crystal that really has none."], "structure": {"cell": {"a": 7.794, "b": 7.945, "c": 23.758}, "sites": [["Ba", "16n", 0.2427, 0, 0.0941], ["La", "8d", 0.25, 0, 0.25], ["Cu", "8h", 0, 0.2366, 0], ["Cu", "16m", 0, 0.2482, 0.3258], ["O", "4a", 0, 0, 0], ["O", "8i", 0, 0, 0.182], ["O", "8i", 0, 0, 0.3151], ["O", "16j", 0.25, 0.25, 0.1838], ["O", "16m", 0, 0.2259, 0.4245]], "relaxed_in": "r²SCAN+U (U = 3 eV on Cu)", "starting_structure": "a calculated one from the Materials Project"}, "values": {"mean_charges_e": {"Ba": 1.56, "La": 2.12, "Cu": 1.01, "O": -1.27}, "charges_of_unlike_sites_e": {"Cu1": 0.85, "Cu2": 1.1, "O1": -1.17, "O2": -1.29, "O3": -1.27, "O4": -1.28, "O5": -1.29}, "mean_basin_volumes_Å3": {"Ba": 23.2, "La": 17.1, "Cu": 12.2, "O": 12.9}}, "ground_state": {"method": "r²SCAN+U", "program": "our DFT code", "energy_above_hull_meV_per_atom": 0, "magnetic_order": "antiferromagnetic"}, "run_times": {"this_property": ["Our DFT code, r²SCAN+U single point with Bader charges (25 atoms, 100 k-points, spin-polarised): 86 s on 16 vCPUs (AMD EPYC)."]}}